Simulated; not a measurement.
{"formula": "AgInHfTe3", "space_group": "Cmcm", "property": "Bader charges", "method": {"name": "r²SCAN+rVV10, with Bader's analysis of the density", "program": "our DFT code", "known_error": "In our tests on over 100 crystals, our DFT code's and VASP's mean charges of an element differed by 0.01 e in the median, and by about 0.3 e at most, in perchlorates, where our DFT code's match a calculation with all the electrons."}, "notes": ["Sites are numbered by element in the order of the structure's list, and are given only where an element's atoms differ by 0.05 e or more.", "A Bader charge is not an oxidation state: in a salt it's usually smaller, and in an alloy it also counts how the atoms share the space.", "Our own script averages the atoms' charges, and gives any maximum of the density on a bond between two like atoms of a non-metal or metalloid to those atoms.", "The values leave out spin–orbit coupling.", "The remaining notes are on the crystal's structure and ground state.", "The ground state's two gaps alone don't show whether spin–orbit coupling has inverted the bands.", "r²SCAN+rVV10 puts Cu's and Ag's filled d levels too high, so such a compound's gap is typically 0.6 to 1.1 eV too narrow, and can close."], "structure": {"cell": {"a": 4.139, "b": 14.832, "c": 11.01}, "sites": [["Ag", "4c", 0, 0.4539, 0.25], ["In", "4c", 0, 0.7539, 0.25], ["Hf", "4a", 0, 0, 0], ["Te", "4c", 0, 0.0776, 0.25], ["Te", "8f", 0, 0.3628, 0.036]], "relaxed_in": "r²SCAN+rVV10", "starting_structure": "a calculated one from the Open Quantum Materials Database"}, "values": {"mean_charges_e": {"Ag": 0.0, "In": 0.59, "Hf": 1.83, "Te": -0.8}, "charges_of_unlike_sites_e": {"Te1": -0.77, "Te2": -0.82}, "mean_basin_volumes_Å3": {"Ag": 20.3, "In": 27.2, "Hf": 15.5, "Te": 35.3}}, "ground_state": {"method": "r²SCAN+rVV10", "program": "our DFT code", "energy_above_hull_meV_per_atom": 111, "magnetic_order": "none"}, "run_times": {"this_property": ["Our DFT code, r²SCAN+rVV10 single point with Bader charges (12 atoms, 120 k-points): 66 s on 4 vCPUs (Intel Xeon)."]}}